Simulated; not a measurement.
{"film": "organosilicate glass (SiCOH) with two methyl groups to three Si", "guest": "Pb", "charge": "+1", "method": "Plane-wave PAW DFT in our DFT code, at Γ, in fixed periodic cells with one added atom of the guest. Many starts were proposed by a learned potential, and r²SCAN found every structure here, with a cutoff of 330 eV, coarse grids and a held total spin. Energies are single points at those structures, with a free spin and the program's search for lower electronic states, in r²SCAN, r²SCAN+rVV10 and PBEsol at 570 eV, and in HSE06 and DD-PBE0 at 510 eV. (The cutoffs are smooth, and the program's warnings quote their upper ends, 10% higher.) Another method may prefer another site, spin or path than r²SCAN's. DD-PBE0 is PBE0 with 1/ε∞ of exact exchange, here 0.48. A full shell with a wide gap was tested for a magnetic state only in r²SCAN. There is no spin–orbit coupling, and no thermal or zero-point term. A cell's highest filled and lowest empty Kohn–Sham levels are given where they lie at the guest, shifted for its images, which can put them outside the gap.", "cells": "The film is modelled by 5 periodic cells, with no surface, which were chosen from 12 for a low energy and a wide gap. Each was built from chosen groups, with no dangling bond, by Wooten, Winer and Weaire's bond switching on our own rough springs, at a chosen 1.45 g/cm³, so its chemistry is assumed, and a deposited film has more defects. The learned potential PET-MAD-S 1.6 then relaxed each, with or without a brief anneal, and kept whichever of 50 or more local disturbances lowered it, and r²SCAN+rVV10 relaxed it to zero stress. This record uses 4 of them.", "check_against_measurements": "This film and charge haven't been checked. In the method's main check, which it missed, singly charged ions' barriers in SiO₂ and As₂Se₃ were about a quarter too low. Six looser comparisons were from 56% too low to 31% too high, and four disputed or doubtful measurements were missed by factors of 2 to 9.", "known_errors": "Cells' barriers scatter by a median 21% of their mean. A missed chain leaves a barrier too high, and a missed site too low. Searched twice as hard from another seed, 11 barriers under 2.8 eV moved by a mean of 7% (37% at worst). Higher ones are usually too high: 11 moved by a mean of 12% (39% at worst), mostly downwards. The RPA, at r²SCAN's structures, differed from 113 full shells' barriers by a mean of 4%, and VASP's r²SCAN from 14 barriers by 1%. In cells four times as large, 9 barriers at charge +1 moved by a mean of 1.4%, and 3 other saddles weren't found again. Real films have rarer and deeper traps, and other defects, than a few small cells do.", "film_alone": {"atoms_in_a_cell": {"Si": 27, "C": 18, "O": 45, "H": 54}, "density_g_per_cm3": 1.6, "r²SCAN_permittivity_at_Γ_as_a_median_of_three_cells": {"static": 3.08, "optical": 2.09}, "gap_at_Γ_eV": {"r²SCAN": 6.3, "r²SCAN+rVV10": 6.16, "PBEsol": 5.66, "HSE06": 7.13, "DD-PBE0": 9.95}}, "definitions": "A cell's barrier is the highest top on the lowest chain of hops found that takes the guest from its lowest site to a site at least 10 Å away, and counts from the lowest site. The search, in r²SCAN, pulled the guest from the low sites in many directions, ran elastic bands between some of them, converged the saddles that mattered, and relaxed to both sides of each. The other methods were run only at the first site and r²SCAN's one or two highest tops, so they can miss their own highest. It's that atom's own barrier, with no field and no other defect. The charge is the whole cell's, and the barrier has no correction for its images. The film's strain energy is that of its atoms as they stand, with the guest taken away, over the untouched film. Its lasting change compares the last site with the first, each emptied and relaxed. Two of the film's atoms count as bonded up to 0.33 Å over their covalent radii's sum, unless both are Si, Ge, B or P and they share two or more N, O or C neighbours. A bond is listed as broken or made only if their distance also changes by over 0.5 Å, and a metal's contacts with metals, Si or Ge aren't listed.", "this_charge's_mean_energy_over_the_stablest_at_mid-gap_eV": {"r²SCAN": 0.0, "HSE06": 0.0}, "mean_barrier_eV": {"r²SCAN": 0.85, "r²SCAN+rVV10": 0.88, "PBEsol": 0.82, "HSE06": 0.83, "DD-PBE0": 0.83}, "methods_spread_percent_of_r²SCAN's": 7, "methods_agree_on_the_cells'_order": false, "rates": {"about": "log₁₀ of the rate a second of such a move, from each method's mean barrier, with an assumed prefactor of 10¹³ a second, no field, and the film and the charge unchanged. An error of 0.2 eV is 1.5 powers of ten at 400 °C.", "100 °C": {"r²SCAN": 1.5, "r²SCAN+rVV10": 1.1, "PBEsol": 1.9, "HSE06": 1.8, "DD-PBE0": 1.8, "r²SCAN's_slowest_and_fastest_cells": [0.0, 3.5]}, "400 °C": {"r²SCAN": 6.6, "r²SCAN+rVV10": 6.4, "PBEsol": 6.9, "HSE06": 6.8, "DD-PBE0": 6.8, "r²SCAN's_slowest_and_fastest_cells": [5.8, 7.7]}}, "by_cell": {"cell 1": {"search": "174 pulls and 6 bands met 97 sites and 22 converged saddles, in 7,179 force calls, of which the last 3,872 gained little or nothing.", "barrier_eV": {"r²SCAN": 0.87, "r²SCAN+rVV10": 0.93, "PBEsol": 0.92, "HSE06": 0.78, "DD-PBE0": 0.82}, "r²SCAN": {"lowest_site": {"film's_bonds_changed": "none", "neighbours_Å": "O 2.60, O 2.72", "guest's_Bader_charge_e": 0.88, "cell's_moment_μB": 1.0, "guest's_Hirshfeld_moment_μB": 0.68, "highest_filled_level": {"over_the_film's_valence_edge_eV": 2.56, "share_on_the_guest": 0.57}, "lowest_empty_level": {"over_the_film's_valence_edge_eV": 4.18, "share_on_the_guest": 0.52}, "film's_strain_energy_eV": 0.48, "atoms_within_3.6_Å_of_the_guest_xyz": "O -1.56 -1.84 -0.97; O -0.03 2.72 -0.07; O 2.61 -0.44 -0.79; O -2.30 1.60 0.03; O 0.90 -2.16 -1.66; H -0.67 0.93 2.63; O 2.41 2.00 0.11; H 2.57 -0.52 1.90; Si -0.62 -2.33 -2.24; H 0.65 1.48 -2.91; H -1.10 1.59 -2.73; H 1.41 -0.05 3.14; Si -1.60 3.07 0.18; Si 2.43 -1.62 -1.93; O -3.40 -0.71 0.48"}, "highest_top": {"distance_from_the_lowest_site_Å": 7.9, "film's_bonds_changed_since_then": "none", "neighbours_Å": "O 2.71", "guest's_Bader_charge_e": 0.84, "cell's_moment_μB": 1.0, "guest's_Hirshfeld_moment_μB": 0.75, "highest_filled_level": {"over_the_film's_valence_edge_eV": 1.78, "share_on_the_guest": 0.6}, "lowest_empty_level": {"over_the_film's_valence_edge_eV": 2.96, "share_on_the_guest": 0.54}, "film's_strain_energy_eV": 0.46, "atoms_within_3.6_Å_of_the_guest_xyz": "H -2.37 -0.23 0.24; H 1.83 0.54 -1.76; H -2.15 1.39 -0.61; O -0.49 -2.39 1.17; O 0.30 -2.62 -1.24; C -2.82 0.73 -0.04; H 2.62 0.30 1.67; Si 0.58 -3.25 0.24; H 1.65 -0.60 2.86; H 3.27 -0.15 -0.94; C 2.93 0.50 -1.75; H -3.13 1.24 0.87; O 2.04 -2.77 0.70; C 2.63 -0.51 2.39"}, "hops": [{"top_eV": 0.81, "neighbours_at_the_top_Å": "none (the nearest is H at 2.44)", "next_site_eV": 0.6, "neighbours_there_Å": "O 2.59, O 2.64", "guest_moves_Å": 3.7, "film's_largest_move_Å": 1.4, "lesser_sites_passed": 1}, {"top_eV": 0.78, "neighbours_at_the_top_Å": "O 2.56", "next_site_eV": 0.34, "neighbours_there_Å": "O 2.53", "guest_moves_Å": 1.3, "film's_largest_move_Å": 1.8, "lesser_sites_passed": 1}, {"top_eV": 0.87, "neighbours_at_the_top_Å": "O 2.71", "next_site_eV": 0.56, "neighbours_there_Å": "O 2.58", "guest_moves_Å": 3.9, "film's_largest_move_Å": 1.9, "lesser_sites_passed": 4}, {"top_eV": 0.84, "neighbours_at_the_top_Å": "none (the nearest is H at 2.63)", "next_site_eV": 0.22, "neighbours_there_Å": "O 2.50, O 2.50", "guest_moves_Å": 2.7, "film's_largest_move_Å": 2.3}], "film's_bonds_changed_at_the_end": "none", "lasting_change_in_the_film_eV": 0.0}}, "cell 2": {"search": "153 pulls and 6 bands met 46 sites and 6 converged saddles, in 5,149 force calls, of which the last 3,732 gained little or nothing.", "barrier_eV": {"r²SCAN": 0.87, "r²SCAN+rVV10": 0.85, "PBEsol": 0.75, "HSE06": 0.94, "DD-PBE0": 0.93}, "r²SCAN": {"lowest_site": {"film's_bonds_changed": "none", "neighbours_Å": "O 2.59, O 2.67", "guest's_Bader_charge_e": 0.88, "cell's_moment_μB": 1.0, "guest's_Hirshfeld_moment_μB": 0.78, "highest_filled_level": {"over_the_film's_valence_edge_eV": 2.14, "share_on_the_guest": 0.67}, "lowest_empty_level": {"over_the_film's_valence_edge_eV": 3.73, "share_on_the_guest": 0.6}, "film's_strain_energy_eV": 0.43, "atoms_within_3.6_Å_of_the_guest_xyz": "O 2.08 -1.50 0.37; O -0.54 -0.38 2.59; H 0.70 2.64 1.14; O -1.82 1.76 2.10; O 2.79 -0.29 -1.80; H 2.72 0.61 2.01; O 0.97 0.88 -3.19; O 0.52 -2.66 2.15; Si 1.63 -2.95 1.02; O -3.24 1.49 -0.05"}, "highest_top": {"distance_from_the_lowest_site_Å": 7.7, "film's_bonds_changed_since_then": "none", "neighbours_Å": "O 2.59, O 2.63", "guest's_Bader_charge_e": 0.84, "cell's_moment_μB": 1.0, "guest's_Hirshfeld_moment_μB": 0.73, "highest_filled_level": {"over_the_film's_valence_edge_eV": 2.17, "share_on_the_guest": 0.58}, "lowest_empty_level": {"over_the_film's_valence_edge_eV": 3.63, "share_on_the_guest": 0.5}, "film's_strain_energy_eV": 0.74, "atoms_within_3.6_Å_of_the_guest_xyz": "H 1.57 0.10 1.96; O -0.57 -1.90 -1.66; H 2.13 1.30 0.70; O 0.77 -2.48 0.42; H 0.22 1.81 -2.21; C 2.42 0.66 1.55; O -2.86 -1.17 0.09; Si -0.32 -3.15 -0.63; H -1.46 2.69 1.08; H -0.82 2.91 -1.28; C -0.71 2.38 -2.23; H 3.18 -0.03 1.21; O -3.03 1.07 -1.22"}, "hops": [{"top_eV": 0.18, "top_is": "the highest point of a pull or a band, as no saddle converged", "neighbours_at_the_top_Å": "none (the nearest is O at 2.85)", "next_site_eV": 0.04, "neighbours_there_Å": "O 2.67, O 2.68", "guest_moves_Å": 1.0, "film's_largest_move_Å": 0.4, "lesser_sites_passed": 1}, {"top_eV": 0.87, "neighbours_at_the_top_Å": "O 2.59, O 2.63", "next_site_eV": 0.45, "neighbours_there_Å": "O 2.48, O 2.54", "guest_moves_Å": 9.6, "film's_largest_move_Å": 0.7, "lesser_sites_passed": 7}], "film's_bonds_changed_at_the_end": "none", "lasting_change_in_the_film_eV": 0.0}}, "cell 3": {"search": "136 pulls and 2 bands met 92 sites and 21 converged saddles, in 7,380 force calls, of which the last 3,768 gained little or nothing.", "barrier_eV": {"r²SCAN": 0.71, "r²SCAN+rVV10": 0.73, "PBEsol": 0.66, "HSE06": 0.67, "DD-PBE0": 0.64}, "r²SCAN": {"lowest_site": {"film's_bonds_changed": "none", "neighbours_Å": "O 2.67, O 2.68", "guest's_Bader_charge_e": 0.87, "cell's_moment_μB": 1.0, "guest's_Hirshfeld_moment_μB": 0.76, "highest_filled_level": {"over_the_film's_valence_edge_eV": 2.08, "share_on_the_guest": 0.65}, "lowest_empty_level": {"over_the_film's_valence_edge_eV": 3.56, "share_on_the_guest": 0.61}, "film's_strain_energy_eV": 0.55, "atoms_within_3.6_Å_of_the_guest_xyz": "O 1.74 -0.04 -2.02; O 0.21 -2.41 1.17; O -2.01 0.40 1.85; O -2.31 -1.98 0.91; H 2.32 -0.34 2.23; H -3.11 0.28 -1.04; O 1.90 2.44 -1.25; O 2.44 -2.40 -0.09; Si -3.15 -0.63 1.24; Si 1.83 -2.62 1.41; H -0.23 2.85 2.06; Si 2.81 1.24 -1.86"}, "highest_top": {"distance_from_the_lowest_site_Å": 4.2, "film's_bonds_changed_since_then": "none", "neighbours_Å": "O 2.52", "guest's_Bader_charge_e": 0.85, "cell's_moment_μB": 1.0, "guest's_Hirshfeld_moment_μB": 0.77, "highest_filled_level": {"over_the_film's_valence_edge_eV": 1.96, "share_on_the_guest": 0.65}, "lowest_empty_level": {"over_the_film's_valence_edge_eV": 3.1, "share_on_the_guest": 0.6}, "film's_strain_energy_eV": 0.59, "atoms_within_3.6_Å_of_the_guest_xyz": "O -2.29 0.56 -0.88; H -0.69 -0.62 2.49; H 0.13 -2.07 1.77; O -0.54 0.27 -2.68; C -0.69 -1.71 2.40; O 0.19 2.89 -1.50; O -2.93 -1.36 0.65; Si -2.05 0.85 -2.49; H -0.30 2.99 1.81; Si -3.54 0.03 0.09; O 1.58 -1.18 -2.96; Si 0.90 0.18 -3.45"}, "hops": [{"top_eV": 0.71, "neighbours_at_the_top_Å": "O 2.52", "next_site_eV": 0.28, "neighbours_there_Å": "O 2.52, O 2.63", "guest_moves_Å": 5.7, "film's_largest_move_Å": 1.0, "lesser_sites_passed": 1}, {"top_eV": 0.5, "neighbours_at_the_top_Å": "O 2.54", "next_site_eV": 0.36, "neighbours_there_Å": "O 2.54, O 2.55", "guest_moves_Å": 2.5, "film's_largest_move_Å": 0.9, "lesser_sites_passed": 1}, {"top_eV": 0.64, "neighbours_at_the_top_Å": "O 2.55", "next_site_eV": 0.5, "neighbours_there_Å": "O 2.55, O 2.71", "guest_moves_Å": 2.6, "film's_largest_move_Å": 0.9, "lesser_sites_passed": 1}, {"top_eV": 0.69, "neighbours_at_the_top_Å": "O 2.50", "next_site_eV": 0.13, "neighbours_there_Å": "O 2.62, O 2.63", "guest_moves_Å": 2.6, "film's_largest_move_Å": 3.6, "lesser_sites_passed": 1}], "film's_bonds_changed_at_the_end": "none", "lasting_change_in_the_film_eV": -0.06}}, "cell 4": {"search": "137 pulls and 3 bands met 62 sites and 9 converged saddles, in 5,005 force calls, of which the last 3,810 gained little or nothing.", "barrier_eV": {"r²SCAN": 0.96, "r²SCAN+rVV10": 1.02, "PBEsol": 0.94, "HSE06": 0.91, "DD-PBE0": 0.95}, "r²SCAN": {"lowest_site": {"film's_bonds_changed": "none", "neighbours_Å": "O 2.69", "guest's_Bader_charge_e": 0.88, "cell's_moment_μB": 1.0, "guest's_Hirshfeld_moment_μB": 0.73, "highest_filled_level": {"over_the_film's_valence_edge_eV": 2.33, "share_on_the_guest": 0.64}, "lowest_empty_level": {"over_the_film's_valence_edge_eV": 3.68, "share_on_the_guest": 0.6}, "film's_strain_energy_eV": 0.4, "atoms_within_3.6_Å_of_the_guest_xyz": "O 0.06 0.03 -2.69; O -1.22 -2.31 0.85; O -1.48 -1.71 -1.61; O 1.56 1.74 1.52; H 3.21 -0.87 0.31; O -1.68 2.95 0.11; H -3.33 0.32 0.60; Si -0.85 -1.31 -3.07; Si -2.11 -2.69 -0.49"}, "highest_top": {"distance_from_the_lowest_site_Å": 9.4, "film's_bonds_changed_since_then": "none", "neighbours_Å": "O 2.51", "guest's_Bader_charge_e": 0.85, "cell's_moment_μB": 1.0, "guest's_Hirshfeld_moment_μB": 0.77, "highest_filled_level": {"over_the_film's_valence_edge_eV": 1.62, "share_on_the_guest": 0.66}, "lowest_empty_level": {"over_the_film's_valence_edge_eV": 2.75, "share_on_the_guest": 0.57}, "film's_strain_energy_eV": 0.46, "atoms_within_3.6_Å_of_the_guest_xyz": "H 1.76 -0.17 -1.68; O -0.49 -1.58 -1.89; H 2.47 0.98 -0.43; C 2.66 0.16 -1.14; H -1.37 -2.59 1.10; H -0.82 0.72 3.15; H 0.15 -3.30 0.53; C -0.93 -3.28 0.38; O -0.70 0.56 -3.33; Si -1.41 -2.88 -1.35; H 0.90 2.79 -1.97; Si -0.30 -0.99 -3.44"}, "hops": [{"top_eV": 0.69, "neighbours_at_the_top_Å": "O 2.51, O 2.59", "next_site_eV": 0.5, "neighbours_there_Å": "O 2.55, O 2.58", "guest_moves_Å": 4.2, "film's_largest_move_Å": 2.3, "lesser_sites_passed": 3}, {"top_eV": 0.63, "neighbours_at_the_top_Å": "O 2.53, O 2.60", "next_site_eV": 0.22, "neighbours_there_Å": "O 2.52, O 2.55", "guest_moves_Å": 2.7, "film's_largest_move_Å": 1.8}, {"top_eV": 0.63, "neighbours_at_the_top_Å": "O 2.53, O 2.60", "next_site_eV": 0.5, "neighbours_there_Å": "O 2.56, O 2.56", "guest_moves_Å": 2.8, "film's_largest_move_Å": 1.8}, {"top_eV": 0.83, "neighbours_at_the_top_Å": "O 2.64", "next_site_eV": 0.57, "neighbours_there_Å": "O 2.60", "guest_moves_Å": 3.6, "film's_largest_move_Å": 1.8}, {"top_eV": 0.96, "neighbours_at_the_top_Å": "O 2.51", "next_site_eV": 0.27, "neighbours_there_Å": "O 2.64, O 2.67", "guest_moves_Å": 6.8, "film's_largest_move_Å": 1.8, "lesser_sites_passed": 1}], "film's_bonds_changed_at_the_end": "none", "lasting_change_in_the_film_eV": 0.0}}}, "run_times": ["further relaxations at one charge, in r²SCAN at the searches' cutoff, in our DFT code, 4 runs (145 atoms): 964 to 2,713 s each on 16 vCPUs (AMD EPYC, Intel Xeon).", "a stretch of the search for hops, in r²SCAN at the searches' cutoff, in our DFT code, 4 runs (145 atoms): 7,600 to 10,105 s each on 16 vCPUs (AMD EPYC, Intel Xeon).", "a stretch of the search for hops, in r²SCAN at the searches' cutoff, in our DFT code, 4 runs (145 atoms): 814 to 1,004 s each on one H100.", "single points in r²SCAN, with the search for lower states, in our DFT code, 12 runs (144 to 145 atoms): 74 to 1,076 s each on 8 vCPUs (AMD EPYC, Intel Xeon).", "single points in r²SCAN, then r²SCAN+rVV10, then PBEsol, with the search for lower states, in our DFT code, 11 runs (145 atoms): 155 to 409 s each on 8 vCPUs (AMD EPYC, Intel Xeon).", "single points in HSE06, then DD-PBE0, with the search for lower states, in our DFT code, 11 runs (145 atoms): 26 to 47 s each on one H100.", "relaxations of the film with the guest taken out, in r²SCAN at the searches' cutoff, in our DFT code, 4 runs (144 atoms): 153 to 1,120 s each on 4 vCPUs (AMD EPYC, Intel Xeon)."]}